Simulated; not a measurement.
{"formula": "CaMg2F6", "space_group": "C2/m", "property": "refractive index and optical absorption", "method": {"name": "r²SCAN by independent particles, moved to HSE06's gap, without excitons, local fields, phonons or spin–orbit coupling", "program": "dft", "known_error": "In our tests on 54 crystals with direct gaps over 1.2 eV, it missed the refractive index measured below the gap by 3% on average, while Abbe numbers were about a quarter too high, and absorption near the edge was often only half the measured."}, "notes": ["The onsets rest on HSE06's gap, which is too narrow in such halides, and leave out excitons, which lower a real edge and so take back part of that error. In our tests on five, that gap lay from 1.5 eV under the measured edge of absorption to 0.3 above it.", "The remaining notes are on the crystal's structure and ground state.", "The gap of a halide in r²SCAN is typically 25 to 35% too narrow, by our tests."], "structure": {"cell": {"a": 9.929, "b": 3.816, "c": 7.023, "beta": 118.04}, "sites": [["Ca", "2a", 0, 0, 0], ["Mg", "4i", 0.1732, 0, 0.5976], ["F", "4i", 0.0158, 0, 0.69], ["F", "4i", 0.2926, 0, 0.4208], ["F", "4i", 0.3482, 0, 0.8833]], "relaxed_in": "r²SCAN", "starting_structure": "a calculated one from the Alexandria database"}, "values": {"refractive_index_at_long_wavelengths": 1.37, "electronic_permittivity": 1.89, "refractive_index_at_589_nm": 1.38, "refractive_index_at_589_nm_by_polarisation": {"nearly perpendicular to the bc plane": 1.37, "at 5° from c": 1.38, "along b": 1.38}, "birefringence_at_long_wavelengths": 0.012, "birefringence_at_589_nm": 0.012, "abbe_number": 110, "onset_of_direct_absorption_at_1_per_μm_eV": 9.44, "onset_above_band_gap_eV": 0.09, "onset_of_direct_absorption_at_10_per_μm_eV": 10.02, "direct_absorption_at_589_nm_per_μm": 0, "efficiency_of_an_ideal_solar_cell_0.5_μm_thick_by_direct_absorption_percent": 0.0}, "measured": ["Measured on Mg2CaF6 (phase not stated): refractive index 1.405 (at 589 nm, least principal value).", "Measured on Mg2CaF6 (phase not stated): refractive index 1.411 (at 589 nm, greatest principal value)."], "ground_state": {"method": "r²SCAN", "program": "dft", "energy_above_hull_meV_per_atom": 41, "magnetic_order": "none"}, "notes_on_the_results": {"notes": ["Every transition is moved up by 1.39 eV, which makes the least direct gap 9.36 eV, as in HSE06. That is also its band gap, to within 0.02 eV.", "The transition across r²SCAN's least direct gap, at Γ, is allowed: its Kane energy 2|p|²/m is 1.40 eV, as a mean over polarisations. Another strong transition lies only 0.12 eV higher, and isn't counted.", "Some polarisation reaches 1 per μm at 9.37 eV, and at 9.56 eV all of them do, a spread of 0.19 eV. The first polarisation lies at 11° from a and the last along b, 90° apart.", "Up to 16 eV, the mean ε₂, smoothed, has peaks of 1.6 at 12.5 eV and 1.7 at 13.8 eV."]}, "run_times": {"this_property": ["HSE06 single point with band energies (9 atoms, 50 k-points, bands at 6 k-points): 6 s on 16 vCPUs (AMD EPYC).", "r²SCAN single point with independent-particle optics, 2 runs (9 atoms, 144 k-points): 12 s (1 k-point for the optics, 27 empty bands) and 4.3 min (37 empty bands) on 4 vCPUs (AMD EPYC).", "Together these used 20 vCPU-minutes."]}}